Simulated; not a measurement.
{"formula": "Ba2MgWO6", "space_group": "Fm-3m", "property": "the gap and the moments in a hybrid functional", "method": {"name": "a hybrid functional, starting from the crystal as relaxed in r²SCAN", "program": "dft", "settings": {"hybrid": "r2SCANh"}, "run_in": "r²SCANh", "as_run": ["The DFT code calculated the crystal as relaxed in r²SCAN, with no atom moved, in r²SCANh, which has 10% exact exchange at every range, with the rest of exchange and correlation from r²SCAN."], "in_general": "Bands and any moments are made self-consistent in the hybrid from the ground state's magnetic order, with atoms held and without spin–orbit coupling. The less a crystal screens, the more exact exchange it needs. In our tests against 125 nonmagnetic solids' measured gaps, HSE06 was mostly nearer where PBE0 gave under 5 eV, which averaged 0.5 too wide. PBE0 was nearer above. Beyond 6.5 eV both fell short. The DFT code gives the levels and the moments, and our own scripts find the band edges among them."}, "notes": ["The DFT code calculated the crystal as relaxed in r²SCAN, with no atom moved, in r²SCANh, which has 10% exact exchange at every range, with the rest of exchange and correlation from r²SCAN."], "values": {"band_gap_by_r²SCANh_in_eV": 4.13}, "structure": {"cell": {"a": 8.113}, "sites": [["Ba", "8c", 0.25, 0.25, 0.25], ["Mg", "4a", 0, 0, 0], ["W", "4b", 0.5, 0.5, 0.5], ["O", "24e", 0.262, 0, 0]], "relaxed_in": "r²SCAN", "starting_structure": "a measured one from the Crystallography Open Database"}, "notes_on_the_results": {"notes": ["Band gap (r²SCANh): 4.13 eV, indirect, from Γ to X. The least direct gap is 4.18 eV, at X. r²SCAN's own gap is 3.33 eV, and its least direct gap is 3.38 eV."]}, "run_times": {"this_calculation": ["r²SCANh single point (10 atoms, 4×4×4 k-mesh): 7 s on 16 vCPUs (AMD EPYC)."]}}